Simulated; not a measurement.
{"formula": "Tm2CdS4", "space_group": "Fd-3m", "property": "dielectric response", "method": {"name": "r²SCAN perturbation theory, at 0 K", "program": "our DFT code", "known_error": "In our tests against measurements, in r²SCAN, electronic permittivities of main-group and closed-shell compounds were typically 4% too high (65 crystals), and static ones under 20 were 4% off (85, mostly measured at room temperature), but no tested crystal had 4f in the core without being an oxide."}, "notes": ["The indices and the reflectance, at normal incidence, hold well below the gap and above the vibrations, and the polarisability is by Clausius and Mossotti's relation.", "Tensors have x along a and y in the plane of a and b, and a Born tensor is that of the atom at its site's listed position, with a row for each direction of the field.", "The listed frequencies are harmonic, at Γ and transverse, with each degenerate set given once. Stability away from Γ wasn't calculated.", "The remaining notes are on the crystal's structure and ground state.", "Tm is calculated as trivalent, with its 4f electrons held in the core, so their moment and levels are left out. Its PAW file is pslibrary's, regenerated with an added f projector that was set by agreement with VASP.", "Tm's empty 4f level may really lie below the conduction band, and narrow the gap.", "The gap in r²SCAN is typically 20 to 30% too narrow, by our tests."], "caution": "The crystal's structure or ground state is in some doubt; see the notes after the results.", "values": {"static_permittivity": 12.9, "electronic_permittivity": 5.54, "ionic_permittivity": 7.31, "refractive_index": 2.35, "principal_refractive_indices": [2.354, 2.354, 2.354], "birefringence": 0.0, "reflectance_below_the_gap": 0.163, "electronic_polarisability_Å3_per_formula_unit": 24.7, "static_permittivity_tensor": [[12.9, 0, 0], [0, 12.9, 0], [0, 0, 12.9]], "electronic_permittivity_tensor": [[5.54, 0, 0], [0, 5.54, 0], [0, 0, 5.54]], "born_charges_e": [{"site": "Tm", "mean": 3.67, "tensor": [[3.67, 0.41, 0.41], [0.41, 3.67, 0.41], [0.41, 0.41, 3.67]]}, {"site": "Cd", "mean": 2.57}, {"site": "S", "mean": -2.48, "tensor": [[-2.48, -0.19, -0.19], [-0.19, -2.48, -0.19], [-0.19, -0.19, -2.48]]}], "infrared_active_frequencies_cm-1": [73, 151, 190, 278], "permittivity_that_each_adds": [0.35, 0.68, 5.26, 1.03], "other_optical_frequencies_cm-1": [50, 86, 94, 167, 205, 208, 214, 242, 252, 298, 327, 346], "highest_polar_longitudinal_frequency_cm-1": 327}, "structure": {"origin_choice": 2, "cell": {"a": 11.113}, "sites": [["Tm", "16c", 0, 0, 0], ["Cd", "8b", 0.375, 0.375, 0.375], ["S", "32e", 0.2422, 0.2422, 0.2422]], "relaxed_in": "r²SCAN", "starting_structure": "a calculated one from the Materials Project"}, "ground_state": {"method": "r²SCAN", "program": "our DFT code", "energy_above_hull_meV_per_atom": 0, "magnetic_order_without_4f_moments": "none"}, "notes_on_the_results": {"notes": ["Of the 7.31 that the ions add to the mean permittivity, 5.26 comes from the vibration at 190 cm⁻¹ (kinetic energy 76% S and 24% Tm), 1.03 from that at 278 cm⁻¹ (89% S) and 0.68 from that at 151 cm⁻¹ (65% Tm and 32% Cd). The lowest vibration that adds 0.1 or more is at 73 cm⁻¹ (46% Cd, 44% Tm and 10% S), and adds 0.35. The polar vibrations' mean frequency, weighted by what each adds and taken over inverse squares, is 170 cm⁻¹.", "The lowest optical vibration's kinetic energy is 87% Tm and 13% S, and the highest one's 100% S.", "The structure's symmetry forbids piezoelectricity.", "The remaining notes are on the crystal's structure and ground state.", "Learned potentials relaxed some other structures of this formula and put them higher, and DFT didn't calculate them, so one may still be lower."]}, "run_times": {"this_property": ["Our DFT code, r²SCAN DFPT Γ-point phonons, permittivity and Born charges with their ground state (14 atoms, 4×4×4 k-mesh, 6×6×6 k-mesh for the field's response in a reduced basis): 3.4 min on 16 vCPUs (AMD EPYC)."]}}